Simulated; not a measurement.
{"formula": "La2Pd3PtSn4", "space_group": "P-4m2", "property": "Bader charges", "method": {"name": "r²SCAN, with Bader's analysis of the density", "program": "our DFT code", "known_error": "In our tests on over 100 crystals, our DFT code's and VASP's mean charges of an element differed by 0.01 e in the median, and by about 0.3 e at most, in perchlorates, where our DFT code's match a calculation with all the electrons."}, "notes": ["Sites are numbered by element in the order of the structure's list, and are given only where an element's atoms differ by 0.05 e or more.", "A Bader charge is not an oxidation state: in a salt it's usually smaller, and in an alloy it also counts how the atoms share the space.", "Our own script averages the atoms' charges, and gives any maximum of the density on a bond between two like atoms of a non-metal or metalloid to those atoms.", "Electrons between the atoms, as in an electride, count as an atom's unless the density has a maximum there.", "The values leave out spin–orbit coupling."], "values": {"mean_charges_e": {"La": 1.62, "Pd": -0.94, "Pt": -1.22, "Sn": 0.2}, "charges_of_unlike_sites_e": {"Pd1": -0.74, "Pd2": -1.04, "Sn1": 0.15, "Sn2": 0.15, "Sn3": 0.26}, "mean_basin_volumes_Å3": {"La": 23.4, "Pd": 22.6, "Pt": 25.0, "Sn": 22.0}}, "structure": {"cell": {"a": 4.625, "c": 10.638}, "sites": [["La", "2g", 0, 0.5, 0.2419], ["Pd", "1a", 0, 0, 0], ["Pd", "2g", 0, 0.5, 0.6283], ["Pt", "1b", 0.5, 0.5, 0], ["Sn", "1c", 0.5, 0.5, 0.5], ["Sn", "1d", 0, 0, 0.5], ["Sn", "2g", 0, 0.5, 0.8737]], "relaxed_in": "r²SCAN", "starting_structure": "a calculated one from the Alexandria database"}, "ground_state": {"method": "r²SCAN", "program": "our DFT code", "energy_above_hull_meV_per_atom": 20, "magnetic_order": "none"}, "run_times": {"this_property": ["Our DFT code, r²SCAN single point with Bader charges (10 atoms, 384 k-points): 84 s on 4 vCPUs (Intel Xeon)."]}}